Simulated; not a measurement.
{"formula": "Ba(OH)Br", "space_group": "Pnma", "property": "point defect", "of": {"defect": "interstitial O"}, "method": {"name": "r²SCAN supercell at one k-point, searched from several starting structures in PBEsol, corrected for its size, and set against HSE06's band edges", "program": "VASP 6.6.1, with our DFT code for the band edges and the permittivity, and pydefect 0.10.1 for the correction"}, "notes": ["Charges from +2 to −2 were calculated, in a supercell of 64 atoms whose images lie 11.6 Å apart. There, at one mean-value k-point, away from Γ, VASP relaxed 16 defect structures with PBEsol, and then, with r²SCAN, the best at each charge that the defect held. A relaxation stops, often at its first step in the second functional, once it is predicted to gain under 4 meV more in the first or 8 meV in the second, and that gain is counted. One that runs out of steps may have up to 50 meV left. The size correction (after Kumagai and Oba) uses a static permittivity of 7.3 to 12.3 by axis.", "Each charge's spin was chosen at a k-point that splits degenerate levels, and in PBEsol unless another came close there, so a higher one may be the true one. Only its likeliest places were calculated, so a lower one may have been missed. Only the nearest neighbours are listed, so longer bonds may be left out.", "The remaining notes are on the crystal's structure and ground state.", "The gap in r²SCAN is typically 20 to 30% too narrow, by our tests."], "caution": "Some of these results are doubtful; see the notes after them.", "values": {"stable_charges": null, "transition_levels": null, "formation_energy_with_fermi_level_at_valence_band_top_eV": null, "formation_energy_with_fermi_level_in_mid_gap_eV": null}, "structure": {"cell": {"a": 7.606, "b": 4.391, "c": 10.523}, "sites": [["Ba", "4c", 0.1966, 0.25, 0.0919], ["O", "4c", 0.3612, 0.25, 0.4624], ["H", "4c", 0.2645, 0.25, 0.4032], ["Br", "4c", 0.4654, 0.25, 0.8227]], "relaxed_in": "r²SCAN", "starting_structure": "a calculated one from the Materials Project"}, "ground_state": {"method": "r²SCAN", "program": "our DFT code", "energy_above_hull_meV_per_atom": 0, "magnetic_order": "none"}, "notes_on_the_results": {"notes": ["The band edges are HSE06's, by our DFT code, 5.7 eV apart. Aligned by the mean electrostatic potential, HSE06's valence-band top lies 0.63 eV below r²SCAN's, and its conduction-band bottom 0.12 eV above r²SCAN's, whose gap is 5.00 eV with the supercell's settings. Unless it is said below, a deep level stays put while those edges move, so its depth changes by that edge's shift.", "The defect's levels aren't settled, since at a charge of −2 the whole cell rearranged. Started from the same rearrangement, the perfect supercell gains nothing that matters in PBEsol, so the rearrangement is the defect's own, and reaches too far for this cell.", "The study goes on without counting those runs of the defect, so none of the numbers below is settled. As the Fermi level rises through the gap, the defect's charge goes from +1 to 0, then −1, then −2. (+1/0) lies 0.93 eV above the valence-band top and 4.82 eV below the conduction-band bottom. (0/−1) lies 2.75 eV above the valence-band top and 2.99 eV below the conduction-band bottom. (−1/−2) lies 3.94 eV above the valence-band top and 1.81 eV below the conduction-band bottom.", "At a charge of −2, it has 1 H at 0.97 Å, and one H atom has moved 1.4 Å towards it. At a charge of −1, with one unpaired electron and 81% of the atoms' spin on one O, it has 1 H at 1.64 Å. At a charge of 0, it has 1 Br at 1.82 Å and 1 H at 1.91 Å. At a charge of +1, with one unpaired electron and 82% of the atoms' spin on two O, it has 1 H at 1.03 Å, and one H atom has moved 1.1 Å off its site.", "Formation energy, not settled: 1.87 eV with the Fermi level in mid-gap (1.06 eV at the valence-band top and −2.82 eV at the conduction-band bottom), under the conditions of growth that favour the defect most, with a chemical potential, counted from the element at 0 K, of −1.10 eV for O, in equilibrium with O₂ gas at 1000 K and 1 bar. Under the conditions that favour it least, it costs 1.56 eV more. Where the energy is below zero, the defect would form until it had moved the Fermi level.", "At a charge of 0 the defect can capture an electron from the conduction-band bottom, which frees 2.99 eV. Its luminescence isn't settled, since its levels aren't, so these numbers are only for information. The atoms then move, by 7.2 amu^½ Å in mass-weighted distance, and give 2.49 eV to phonons, so the emission peaks at 0.50 eV. Of that relaxation, 0.37 eV is the correction for the cell's size, mostly for the ions' polarisation beyond it. The motion and its forces are only those within the cell. By the forces that set off that motion, the phonons' mean energy is 56 meV, and so the Huang–Rhys factor is 45. That makes the band 0.88 eV wide at half its height in the cold, and 0.99 eV at 300 K. The two states' parabolas cross 0.03 eV up, which is the classical barrier to capture without light. Any error in HSE06's gap passes into these energies.", "At a charge of +2 and −2 at least one starting structure didn't settle, or rearranged the whole cell, and is left out.", "These further numbers aren't settled. Another state at a charge of −2 isn't counted, since the whole cell rearranged. If it is counted, then by r²SCAN's own states, at +2, +1, 0, −1 and −2, (−1/−2) lies 2.58 eV below the conduction-band bottom."], "on_the_method": {"known_error": "This sort of defect wasn't checked systematically, but donors' levels deeper than 0.1 eV were 0.4 eV from measured ones on average, and anion vacancies' 0.6 eV; formation energies were 0.5 eV off for Schottky and Frenkel pairs, nearly all in halides, and a like calculation of neutral oxygen vacancies was 0.8 eV off."}}, "run_times": {"this_property": ["Our DFT code, r²SCAN single point (16 atoms, 36 k-points): 8 s on 4 vCPUs (AMD EPYC).", "Our DFT code, HSE06 single point (16 atoms, 20 k-points): 41 s on 16 vCPUs (AMD EPYC).", "Our DFT code, r²SCAN single point with band energies (16 atoms, 72 k-points, bands at 4 k-points): 14 s on 4 vCPUs (AMD EPYC).", "Our DFT code, r²SCAN DFPT Γ-point phonons, permittivity and Born charges with their ground state (16 atoms, 36 k-points, further k-points of its own for the field's response): 35 s on 16 vCPUs (AMD EPYC).", "pydefect, finite-size charge corrections, 21 runs: 1 to 3 s each on 4 vCPUs, summing to 40 s.", "Its runs, timed or not, include those on the perfect crystal, and any on an element, but not those behind its hull of competing phases."]}}